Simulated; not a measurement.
{"formula": "AcVGe3", "space_group": "P6_3/mmc", "property": "relaxed structure and formation energy", "method": {"name": "r²SCAN", "program": "dft", "known_error": "On magnetic metals in our tests, it missed measured formation enthalpies by 0.08 eV per atom and volumes by 2% on average."}, "notes": ["A learned potential took the relaxation's first steps, and DFT finished it. No distortion of lower symmetry was looked for, except any that an order of spins or orbitals brings, so the crystal may be unstable against one.", "The values with spin–orbit coupling rest on a further run, with no atom moved and the spins started along c. All the others leave it out.", "The hull is built from a list of measured and predicted phases of these elements, in the same method. Most of those were relaxed by a learned potential and then loosely by DFT, which in a few left the potential's cell as it was.", "In our tests the cohesive energies of 22 transition metals missed by 0.4 eV per atom on average, and a compound carries its elements' errors in proportion.", "The formation energy is relative to fcc Ac, bcc V and diamond Ge.", "Our list of phases has no other structure of this formula, so none was compared.", "Actinium has no stable isotope, so this crystal is radioactive.", "r²SCAN can give a metal moments that are too large, or that the real one lacks, and can choose the wrong order."], "caution": "Some of these results are doubtful; see the notes after them.", "structure": {"cell": {"a": 6.36, "c": 5.964}, "sites": [["Ac", "2c", "1/3", "2/3", 0.25], ["V", "2a", 0, 0, 0], ["Ge", "6h", 0.8028, 0.6056, 0.25]], "relaxed_in": "r²SCAN", "before_relaxation": {"source": "a calculated one from the Alexandria database", "space_group": "P6_3/mmc", "cell": {"a": 6.407, "c": 5.775}, "sites": [["Ac", "2c", "1/3", "2/3", 0.25], ["V", "2a", 0, 0, 0], ["Ge", "6h", 0.8076, 0.6152, 0.25]]}}, "values": {"formation_energy_eV_per_atom": -0.578, "energy_above_hull_meV_per_atom": 0, "cohesive_energy_eV_per_atom": 4.54, "band_gap_eV": 0.0, "states_at_fermi_level_per_eV_per_atom": 0.1, "unenhanced_sommerfeld_coefficient_mJ_per_K2_per_mol_of_atoms": 0.23, "density_g_per_cm3": 7.88, "volume_Å3_per_atom": 20.9, "magnetic_order": "antiferromagnetic", "kind_of_order_is_decided_in_this_method": true, "net_moment_μB_per_formula_unit": 0.0, "formation_energy_with_spin_orbit_eV_per_atom": -0.576, "band_gap_with_spin_orbit_eV": 0.0, "states_at_fermi_level_with_spin_orbit_per_eV_per_atom": 0.09, "dimensions_of_bonding": 3, "is_polar": false, "nearest_neighbours_Å": {"Ge–Ge": 2.6, "V–Ge": 2.63, "Ac–Ge": 3.2}, "neighbours": {"Ac": "12 Ge (6 at 3.20 and 6 at 3.34 Å) [distorted anticuboctahedron]", "V": "6 Ge at 2.63 Å and 2 V at 2.98 Å", "Ge": "2 Ge at 2.60 Å, 2 V at 2.63 Å and 4 Ac (2 at 3.20 and 2 at 3.34 Å)"}, "shortest_distances_of_other_pairs_Å": {"Ac–V": 3.96}, "lowest_mixture_of_other_formulas": [{"formula": "AcGe2", "space_group": "I4_1/amd", "share_of_atoms": 0.6, "formation_energy_eV_per_atom": -0.709, "structure_is_by_analogy": true}, {"formula": "V5Ge3", "space_group": "I4/mcm", "share_of_atoms": 0.32, "formation_energy_eV_per_atom": -0.422, "structure_is_from": "the Materials Project"}, {"formula": "Ge", "share_of_atoms": 0.08}], "energy_above_that_mixture_meV_per_atom": -18}, "notes_on_the_results": {"notes": ["The states at the Fermi level are averaged over about 0.1 eV. Its bands overlap so little that this average may be what gives it most of them, so they and the Sommerfeld coefficient are only rough.", "The relaxed crystal is itself among the listed phases, one built by analogy with a form of LaVGe₃.", "It has no gap, as the valence and conduction bands overlap, by at least 0.07 eV.", "With spin–orbit coupling it has no gap, as the valence and conduction bands overlap by at least 0.05 eV. Without it there is none, as they overlap by at least 0.07 eV. The two overlaps come from different k-points, so a change in them needn't all be the coupling's."]}, "run_times": {"relaxation_and_ground_state": ["The learned potential PET-OMat, first guess at the structure, which DFT may not use (10 atoms): 9 s on 4 vCPUs (Intel Xeon).", "r²SCAN single point, 5 runs (10 atoms): from 16 s (6×6×6 k-mesh, light settings) to 48 s (6×6×6 k-mesh, spin-polarised, light settings) on 4 vCPUs (Intel Xeon), summing to 3.0 min.", "r²SCAN single point, 7 runs (spin-polarised): from 12 s to 49 s (both of those: 20 atoms, 108 k-points, light settings) on 16 vCPUs, summing to 3.8 min.", "r²SCAN relaxation, 6 runs (spin-polarised): from 38 s (10 atoms, 576 k-points, 4 steps) to 2.0 min (10 atoms, 252 k-points, 6 steps) on 16 vCPUs, summing to 8.0 min.", "r²SCAN single point with band energies, 4 runs (10 atoms, 576 k-points, spin-polarised): from 21 s (bands at 38 k-points) to 54 s (bands at 15 k-points) on 16 vCPUs, summing to 2.6 min.", "r²SCAN single point with density of states (10 atoms, 5×5×5 k-mesh, 10×10×10 k-mesh for the density of states, spin-polarised): 34 s on 16 vCPUs (Intel Xeon).", "r²SCAN+SOC single point with density of states (10 atoms, 5×5×5 k-mesh, 10×10×10 k-mesh for the density of states): 6.5 min on 16 vCPUs (Intel Xeon).", "r²SCAN+SOC single point with band energies (10 atoms, 5×5×5 k-mesh, bands at 12 k-points): 2.4 min on 16 vCPUs (Intel Xeon).", "Together these used 6.6 vCPU-hours."]}}